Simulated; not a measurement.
{"case": "Fe in place of Al or Ga at the interface of AlN on GaN(0001)", "method": "The results below are calculated by density functional theory, and not measured. Each follows the name of its functional. The learned potential PET-MAD relaxed 68 starting structures. From its lowest and displacements of the best, r²SCAN in our DFT code (PAW, 500 eV, Gaussian smearing of 0.1 eV) relaxed 18 to 0.02 eV/Å on a shifted 4×4 k-mesh, and gave the listed sites' values on 10×10. The cell keeps the clean superlattice's size. HSE06, also in our DFT code, ran on the whole cell at r²SCAN's structures. Its value is its difference from r²SCAN on 4×4, added to r²SCAN's. Taking that on 3×3 instead moves the energies and shifts that are given by up to 0.01 eV. Band edges are the bulk crystal's in the same functional, placed in the cell by the potential at its atoms. A site has spin only where a moment is given, but HSE06 also allows it on the others that have no wide gap. Nothing has spin–orbit coupling.", "check_against_measurements": "Eight partition energies, of B, P and As between Si or Ge and SiGe and of Be and Zn at junctions on GaAs and InP, were compared with values worked out from measured concentrations, after scaling to the measured alloy where that differed. r²SCAN had the preferred side right in all eight and missed them by 0.05 eV (root mean square), and HSE06 by 0.07 eV, against 0.12 eV for guessing no preference. Arsenic was tested only against Ge, and the values on Si are means over two ordered alloys, of which that with 25% Ge gave P no preference. No measurement tested the segregation energies to the interface itself, the shifts, the offsets, any interstitial, any other dopant or host, or any other sort of junction.", "numerical_checks": "In 13 cases at such junctions, r²SCAN single points in VASP came within 0.02 eV of our DFT code's for one segregation energy each and any shift, and a finer k-mesh moved those by up to 0.02 eV. A longer search found no lower site for that energy. In eight more, with Li, Na, Cu, Br, Tl, Pb, Sc and Cd, r²SCAN in VASP came within 0.03 eV.", "limits": "This is one ordered interface at 0 K, with one dopant atom in each cell. It has no steps, dislocations, vacancies, clusters or second phases, which can dominate a real sample, and nothing tests whether so much of the dopant would dissolve.", "interface": "Calculated figures here are r²SCAN's, unless another method is named. The cell is a coherent (0001) superlattice of 23 Å of GaN and 22 Å of AlN, in the wurtzite structure, at r²SCAN's lattice constant of GaN (a = 3.183 Å). The AlN is stretched by 2.4% in the plane. The two interfaces have opposite polarisation charges, and the doped one, in the cell's middle, has the AlN on the Ga-polar face. In the clean cell no carriers screen those charges, so an electron's energy changes by −0.52 eV/nm upwards through the GaN and by +0.58 through the AlN. These fields depend on the layers' thicknesses, and a dopant's carriers can screen them. The atoms and the period were relaxed in r²SCAN from the ideal lattice's sites. No intermixed or stepped interface was tried, and there are no dislocations.", "definitions": "The segregation energy is that of the cell with Fe on the lowest site found at the interface, less that with it on the lowest found in one side's interior, both in place of Al or Ga. It is negative where the dopant prefers the interface, which reaches from about 3.8 Å under the boundary to 2.5 Å over it. The boundary is the height at which GaN, below, meets AlN. The energies in sites count from that lowest site at the interface. Every cell is neutral and has one dopant, so in an interior too the dopants form a sheet. Its carriers can pass to the other side, 1 to 2 nm away, so that reference isn't a bulk crystal's at a set Fermi level. The shift is the rise that the dopant gives to the bands of AlN against those of GaN, from the electrostatic potential at each side's deep atoms, followed along its slope to the boundary. Only one of the cell's two interfaces is doped. An offset is the edge of AlN less that of GaN. Sites that replace different atoms are compared at the chemical potentials that the crystals GaN and AlN set. It wasn't tried in place of N or as an interstitial, where it may lie lower.", "warnings": ["There is no value at a lower density, so how far the results are from a lone dopant's is untested.", "Some of these results are doubtful; see the notes after them."], "dopant_density_in_1e14_per_cm2": 2.85, "segregation_energy_eV": {"from the interior of GaN": {"r2SCAN": -0.07, "HSE06": -0.08}, "from the interior of AlN": {"r2SCAN": 0.0, "HSE06": 0.0}}, "band_offset_shift_eV": {"r2SCAN": -0.07, "HSE06": -0.07}, "lowest_site_at_the_interface": {"relaxed_in": "r2SCAN", "place": "the second atomic layer of AlN", "sort": "in place of Al", "height_over_the_boundary_A": 1.5, "neighbours": "4 N at 1.97 to 1.98 Å", "replaces_atom": 77, "moment_muB": {"r2SCAN": 5.0}}, "partition_energy_eV": {"inside AlN less inside GaN": {"r2SCAN": -0.07, "HSE06": -0.08}}, "band_offsets_eV": {"r2SCAN": {"clean": {"valence": -0.5, "conduction": 1.51}, "doped": {"valence": -0.57, "conduction": 1.44}}, "HSE06": {"clean": {"valence": -0.48, "conduction": 1.39}, "doped": {"valence": -0.55, "conduction": 1.32}}}, "sites": [{"relaxed_in": "r2SCAN", "place": "the interior of GaN", "sort": "in place of Ga", "height_over_the_boundary_A": -11.3, "neighbours": "4 N at 1.96 to 1.98 Å", "replaces_atom": 37, "moment_muB": {"r2SCAN": 5.0}, "counts_as_the_interface": false, "energy_eV": {"r2SCAN": 0.07, "HSE06": 0.08}}, {"relaxed_in": "r2SCAN", "place": "the fifth atomic layer of GaN", "sort": "in place of Ga", "height_over_the_boundary_A": -6.2, "neighbours": "4 N at 1.96 to 1.98 Å", "replaces_atom": 53, "moment_muB": {"r2SCAN": 5.0}, "counts_as_the_interface": false, "energy_eV": {"r2SCAN": 0.07}}, {"relaxed_in": "r2SCAN", "place": "the third atomic layer of GaN", "sort": "in place of Ga", "height_over_the_boundary_A": -3.6, "neighbours": "4 N at 1.96 to 1.98 Å", "replaces_atom": 61, "moment_muB": {"r2SCAN": 5.0}, "counts_as_the_interface": true, "energy_eV": {"r2SCAN": 0.07}, "band_offset_shift_eV": {"r2SCAN": 0.0}}, {"relaxed_in": "r2SCAN", "place": "the first atomic layer of GaN", "sort": "in place of Ga", "height_over_the_boundary_A": -1.0, "neighbours": "4 N at 1.96 to 1.99 Å", "replaces_atom": 69, "moment_muB": {"r2SCAN": 5.0}, "counts_as_the_interface": true, "energy_eV": {"r2SCAN": 0.05, "HSE06": 0.06}, "band_offset_shift_eV": {"r2SCAN": 0.03, "HSE06": 0.02}}, {"relaxed_in": "r2SCAN", "place": "the second atomic layer of AlN", "sort": "in place of Al", "height_over_the_boundary_A": 1.5, "neighbours": "4 N at 1.97 to 1.98 Å", "replaces_atom": 77, "moment_muB": {"r2SCAN": 5.0}, "counts_as_the_interface": true, "energy_eV": {"r2SCAN": 0.0, "HSE06": 0.0}, "band_offset_shift_eV": {"r2SCAN": -0.07, "HSE06": -0.07}}, {"relaxed_in": "r2SCAN", "place": "the interior of AlN", "sort": "in place of Al", "height_over_the_boundary_A": 11.4, "neighbours": "4 N at 1.97 to 1.98 Å", "replaces_atom": 109, "moment_muB": {"r2SCAN": 5.0}, "counts_as_the_interface": false, "energy_eV": {"r2SCAN": 0.0, "HSE06": 0.0}}], "change_in_an_electrons_potential_energy": {"about": "In r²SCAN, with the dopant on that lowest site: the median over the other atoms in slices of 4 Å, against the deep atoms of GaN.", "height_over_the_boundary_A": [-22, -18, -14, -10, -6, -2, 2, 5, 10, 14, 18, 21], "eV": [-0.01, -0.01, 0.0, 0.0, 0.01, 0.01, -0.06, -0.05, -0.04, -0.03, -0.02, -0.01]}, "structures": {"about": "Cartesian positions in Å, both relaxed in r²SCAN. The doped one has the lowest site at the interface, and began from PET-MAD's relaxed structure. Atoms count from 1.", "cell": [[6.3656, 0.0, 0.0], [-3.1828, 5.5127, 0.0], [0.0, 0.0, 45.472]], "boundary_z": 23.05, "clean": ["N 0.000 1.838 0.713", "N -1.592 4.595 0.713", "N 3.182 1.838 0.712", "N 1.591 4.595 0.713", "Ga 1.591 0.920 1.349", "Ga -0.001 3.676 1.349", "Ga 4.774 0.920 1.349", "Ga 3.182 3.676 1.349", "N 1.591 0.919 3.311", "N -0.001 3.676 3.312", "N 4.774 0.919 3.312", "N 3.182 3.676 3.312", "Ga -0.001 1.838 3.937", "Ga -1.592 4.595 3.937", "Ga 3.182 1.838 3.937", "Ga 1.591 4.594 3.937", "N -0.001 1.838 5.900", "N -1.592 4.594 5.900", "N 3.182 1.838 5.900", "N 1.591 4.594 5.900", "Ga 1.591 0.919 6.526", "Ga -0.001 3.676 6.526", "Ga 4.774 0.919 6.526", "Ga 3.182 3.676 6.526", "N 1.591 0.919 8.490", "N -0.001 3.676 8.490", "N 4.774 0.919 8.490", "N 3.182 3.676 8.490", "Ga -0.001 1.838 9.115", "Ga -1.592 4.594 9.115", "Ga 3.182 1.838 9.115", "Ga 1.591 4.594 9.115", "N -0.001 1.838 11.079", "N -1.592 4.594 11.079", "N 3.182 1.838 11.079", "N 1.591 4.594 11.079", "Ga 1.591 0.919 11.705", "Ga -0.001 3.676 11.705", "Ga 4.773 0.919 11.705", "Ga 3.182 3.676 11.705", "N 1.590 0.919 13.668", "N -0.001 3.676 13.668", "N 4.773 0.919 13.668", "N 3.182 3.676 13.668", "Ga -0.001 1.838 14.294", "Ga -1.593 4.594 14.294", "Ga 3.182 1.838 14.294", "Ga 1.590 4.594 14.294", "N -0.001 1.838 16.258", "N -1.593 4.594 16.258", "N 3.182 1.838 16.258", "N 1.590 4.594 16.258", "Ga 1.590 0.919 16.884", "Ga -0.001 3.675 16.884", "Ga 4.773 0.919 16.884", "Ga 3.181 3.675 16.884", "N 1.590 0.919 18.848", "N -0.001 3.675 18.848", "N 4.773 0.919 18.848", "N 3.181 3.675 18.848", "Ga -0.001 1.838 19.473", "Ga -1.593 4.594 19.473", "Ga 3.181 1.837 19.473", "Ga 1.590 4.594 19.473", "N -0.001 1.837 21.437", "N -1.593 4.594 21.437", "N 3.181 1.837 21.437", "N 1.590 4.594 21.437", "Ga 1.590 0.919 22.066", "Ga -0.001 3.675 22.065", "Ga 4.773 0.918 22.066", "Ga 3.181 3.675 22.066", "N 1.590 0.918 24.035", "N -0.002 3.675 24.034", "N 4.773 0.918 24.034", "N 3.181 3.675 24.034", "Al -0.002 1.837 24.591", "Al -1.593 4.594 24.591", "Al 3.181 1.837 24.591", "Al 1.590 4.594 24.591", "N -0.001 1.837 26.488", "N -1.593 4.593 26.489", "N 3.181 1.837 26.489", "N 1.590 4.593 26.488", "Al 1.590 0.918 27.055", "Al -0.001 3.675 27.055", "Al 4.773 0.918 27.055", "Al 3.182 3.675 27.055", "N 1.590 0.918 28.951", "N -0.001 3.675 28.951", "N 4.773 0.918 28.951", "N 3.182 3.675 28.951", "Al -0.001 1.837 29.517", "Al -1.592 4.594 29.517", "Al 3.182 1.837 29.517", "Al 1.590 4.594 29.517", "N -0.001 1.837 31.413", "N -1.592 4.594 31.413", "N 3.182 1.837 31.413", "N 1.590 4.594 31.413", "Al 1.591 0.919 31.979", "Al -0.001 3.675 31.979", "Al 4.773 0.919 31.979", "Al 3.182 3.675 31.978", "N 1.591 0.919 33.874", "N -0.001 3.675 33.874", "N 4.774 0.919 33.874", "N 3.182 3.675 33.874", "Al -0.001 1.838 34.440", "Al -1.592 4.594 34.440", "Al 3.182 1.838 34.440", "Al 1.591 4.594 34.440", "N -0.001 1.838 36.336", "N -1.592 4.594 36.336", "N 3.182 1.838 36.336", "N 1.591 4.594 36.336", "Al 1.591 0.919 36.902", "Al -0.001 3.676 36.902", "Al 4.774 0.919 36.902", "Al 3.182 3.676 36.902", "N 1.591 0.920 38.798", "N -0.001 3.676 38.798", "N 4.774 0.919 38.798", "N 3.182 3.676 38.798", "Al -0.001 1.838 39.364", "Al -1.592 4.595 39.364", "Al 3.182 1.838 39.364", "Al 1.591 4.595 39.364", "N -0.001 1.838 41.260", "N -1.592 4.595 41.260", "N 3.182 1.838 41.260", "N 1.591 4.595 41.260", "Al 1.591 0.919 41.826", "Al -0.001 3.676 41.826", "Al 4.774 0.919 41.826", "Al 3.182 3.676 41.826", "N 1.591 0.920 43.722", "N -0.001 3.676 43.722", "N 4.774 0.920 43.722", "N 3.182 3.676 43.722", "Al 0.000 1.838 44.286", "Al -1.592 4.595 44.286", "Al 3.182 1.838 44.286", "Al 1.591 4.595 44.287"], "doped": ["N -0.008 1.846 0.728", "N -1.600 4.602 0.728", "N 3.175 1.846 0.728", "N 1.583 4.602 0.728", "Ga 1.583 0.927 1.363", "Ga -0.008 3.683 1.363", "Ga 4.766 0.927 1.363", "Ga 3.175 3.683 1.363", "N 1.583 0.927 3.326", "N -0.008 3.683 3.326", "N 4.766 0.927 3.326", "N 3.175 3.683 3.326", "Ga -0.008 1.846 3.950", "Ga -1.600 4.602 3.950", "Ga 3.175 1.846 3.950", "Ga 1.583 4.602 3.950", "N -0.008 1.846 5.913", "N -1.600 4.602 5.913", "N 3.175 1.846 5.913", "N 1.583 4.602 5.913", "Ga 1.583 0.927 6.538", "Ga -0.008 3.683 6.538", "Ga 4.766 0.927 6.538", "Ga 3.175 3.683 6.538", "N 1.583 0.927 8.501", "N -0.008 3.683 8.501", "N 4.766 0.927 8.501", "N 3.175 3.683 8.501", "Ga -0.008 1.846 9.126", "Ga -1.600 4.602 9.126", "Ga 3.175 1.846 9.126", "Ga 1.583 4.602 9.126", "N -0.008 1.846 11.089", "N -1.600 4.602 11.089", "N 3.175 1.846 11.089", "N 1.583 4.602 11.089", "Ga 1.583 0.927 11.714", "Ga -0.008 3.683 11.714", "Ga 4.766 0.927 11.714", "Ga 3.175 3.683 11.714", "N 1.583 0.927 13.677", "N -0.008 3.683 13.677", "N 4.766 0.927 13.677", "N 3.175 3.683 13.677", "Ga -0.008 1.846 14.302", "Ga -1.599 4.602 14.302", "Ga 3.175 1.846 14.302", "Ga 1.583 4.602 14.302", "N -0.008 1.846 16.265", "N -1.599 4.602 16.265", "N 3.175 1.845 16.265", "N 1.583 4.602 16.265", "Ga 1.583 0.927 16.890", "Ga -0.008 3.683 16.890", "Ga 4.766 0.927 16.890", "Ga 3.175 3.683 16.888", "N 1.583 0.927 18.854", "N -0.008 3.683 18.854", "N 4.767 0.927 18.854", "N 3.175 3.683 18.850", "Ga -0.008 1.846 19.481", "Ga -1.601 4.601 19.476", "Ga 3.175 1.847 19.476", "Ga 1.585 4.601 19.476", "N -0.008 1.846 21.448", "N -1.602 4.601 21.438", "N 3.175 1.849 21.438", "N 1.586 4.601 21.438", "Ga 1.588 0.925 22.067", "Ga -0.008 3.688 22.067", "Ga 4.762 0.925 22.067", "Ga 3.175 3.683 22.075", "N 1.631 0.900 24.028", "N -0.008 3.738 24.028", "N 4.719 0.900 24.028", "N 3.175 3.683 24.048", "Fe -0.008 1.846 24.599", "Al -1.601 4.601 24.608", "Al 3.175 1.847 24.608", "Al 1.585 4.601 24.608", "N -0.008 1.846 26.568", "N -1.599 4.602 26.509", "N 3.175 1.846 26.509", "N 1.583 4.602 26.509", "Al 1.591 0.922 27.085", "Al -0.008 3.693 27.085", "Al 4.758 0.922 27.085", "Al 3.175 3.683 27.078", "N 1.588 0.925 28.980", "N -0.008 3.688 28.980", "N 4.762 0.925 28.980", "N 3.175 3.683 28.975", "Al -0.008 1.846 29.535", "Al -1.600 4.602 29.546", "Al 3.175 1.846 29.546", "Al 1.584 4.602 29.546", "N -0.008 1.846 31.433", "N -1.600 4.602 31.439", "N 3.175 1.847 31.439", "N 1.584 4.602 31.439", "Al 1.582 0.928 32.002", "Al -0.008 3.682 32.002", "Al 4.767 0.928 32.002", "Al 3.175 3.683 32.005", "N 1.583 0.927 33.897", "N -0.008 3.683 33.897", "N 4.766 0.927 33.897", "N 3.175 3.683 33.899", "Al -0.008 1.846 34.464", "Al -1.599 4.602 34.463", "Al 3.175 1.846 34.463", "Al 1.583 4.602 34.463", "N -0.008 1.846 36.358", "N -1.599 4.602 36.358", "N 3.175 1.846 36.358", "N 1.583 4.602 36.358", "Al 1.583 0.927 36.923", "Al -0.008 3.683 36.924", "Al 4.766 0.927 36.923", "Al 3.175 3.683 36.923", "N 1.583 0.927 38.818", "N -0.008 3.683 38.818", "N 4.766 0.927 38.818", "N 3.175 3.683 38.818", "Al -0.008 1.846 39.384", "Al -1.600 4.602 39.384", "Al 3.175 1.846 39.384", "Al 1.583 4.602 39.384", "N -0.008 1.846 41.278", "N -1.600 4.602 41.278", "N 3.174 1.846 41.278", "N 1.583 4.602 41.278", "Al 1.583 0.927 41.844", "Al -0.008 3.683 41.844", "Al 4.766 0.927 41.844", "Al 3.174 3.683 41.844", "N 1.583 0.927 43.739", "N -0.008 3.683 43.739", "N 4.766 0.927 43.739", "N 3.174 3.683 43.739", "Al -0.008 1.846 44.303", "Al -1.600 4.602 44.303", "Al 3.174 1.846 44.303", "Al 1.583 4.602 44.303"]}, "notes_on_the_results": {"warnings": ["The clean cell has a built-in field, so its band edges are followed to the boundary, and in r²SCAN its offsets change by 0.11 eV for each Å by which that is placed differently."]}, "run_times": ["r²SCAN relaxation in our DFT code, 19 runs (144 atoms): 68 to 662 s each on 16 vCPUs (AMD EPYC, Intel Xeon).", "search of the dopant's sites with the learned potential PET-MAD (144 atoms): 172 s on 16 vCPUs (AMD EPYC).", "r²SCAN single point in our DFT code, 13 runs (4 to 144 atoms): 5 to 404 s each on 16 vCPUs (AMD EPYC).", "r²SCAN single point in our DFT code, 6 runs (144 atoms): 353 to 566 s each on 32 vCPUs (AMD EPYC).", "HSE06 single point in our DFT code, 4 runs (4 to 144 atoms): 8 to 205 s each on 16 vCPUs (AMD EPYC).", "HSE06 single point in our DFT code, 8 runs (144 atoms): 140 to 323 s each on 32 vCPUs (AMD EPYC).", "r²SCAN band edges of a bulk crystal in our DFT code, 4 runs (4 atoms): 4 to 8 s each on 16 vCPUs (AMD EPYC).", "HSE06 band edges of a bulk crystal in our DFT code, 2 runs (4 atoms): 8 to 10 s each on 16 vCPUs (AMD EPYC)."]}